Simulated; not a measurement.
{"formula": "Mg2Nb2O7", "space_group": "P-1", "property": "dielectric response", "method": {"name": "r²SCAN perturbation theory, at 0 K", "program": "dft", "known_error": "In our tests against measurements, in r²SCAN, electronic permittivities under 5, in transition metals' compounds, were typically 10% off (4 crystals), and static ones under 20 were 4% off (85, mostly measured at room temperature)."}, "notes": ["The indices and the reflectance, at normal incidence, hold well below the gap and above the vibrations, and the polarisability is by Clausius and Mossotti's relation. A single permittivity is a mean over directions, and the single index and the reflectance follow from the mean electronic permittivity. The principal indices are listed lowest first, and the birefringence is their spread.", "Tensors have x along a and y in the plane of a and b, and a Born tensor is that of the atom at its site's listed position, with a row for each direction of the field. An element's sites are numbered in the structure's order.", "The listed frequencies are harmonic, at Γ and transverse, with each degenerate set given once. Stability away from Γ wasn't calculated.", "The remaining notes are on the crystal's structure and ground state.", "In a wide-gap oxide of Ti, V, Nb, Ta, Mo or W, the gap in r²SCAN is typically 0 to 15% below the measured edge of absorption, by our tests."], "caution": "The crystal's structure or ground state is in some doubt; see the notes after the results.", "structure": {"cell": {"a": 5.276, "b": 5.391, "c": 10.373, "alpha": 103.7, "beta": 95.19, "gamma": 100.25}, "sites": [["Mg", "2i", 0.0057, 0.2912, 0.0861], ["Mg", "2i", 0.0092, 0.2887, 0.5722], ["Nb", "2i", 0.3737, 0.3167, 0.8563], ["Nb", "2i", 0.4283, 0.2435, 0.3625], ["O", "2i", 0.1462, 0.4675, 0.7615], ["O", "2i", 0.1606, 0.0787, 0.9183], ["O", "2i", 0.1466, 0.0655, 0.4165], ["O", "2i", 0.2765, 0.5653, 0.5042], ["O", "2i", 0.291, 0.5966, 0.0227], ["O", "2i", 0.3356, 0.3664, 0.2194], ["O", "2i", 0.4418, 0.0598, 0.7056]], "relaxed_in": "r²SCAN", "starting_structure": "a guess, made by putting other elements into another crystal's structure, and relaxing or resizing it with learned potentials"}, "values": {"static_permittivity": 13.5, "electronic_permittivity": 3.74, "ionic_permittivity": 9.75, "refractive_index": 1.93, "principal_refractive_indices": [1.863, 1.938, 1.997], "birefringence": 0.134, "reflectance_below_the_gap": 0.101, "electronic_polarisability_Å3_per_formula_unit": 15.9, "static_permittivity_tensor": [[11.4, -1.5, -4.2], [-1.5, 12.6, 3.7], [-4.2, 3.7, 16.6]], "electronic_permittivity_tensor": [[3.51, -0.06, -0.12], [-0.06, 3.84, 0.1], [-0.12, 0.1, 3.86]], "born_charges_e": [{"site": "Mg1", "mean": 2.37, "tensor": [[2.82, 0.09, -0.28], [-0.11, 2.21, -0.12], [0.18, -0.11, 2.09]]}, {"site": "Mg2", "mean": 2.31, "tensor": [[2.53, 0.28, 0.08], [0.18, 2.12, -0.44], [0.14, -0.04, 2.28]]}, {"site": "Nb1", "mean": 5.56, "tensor": [[4.47, -0.23, -0.48], [0.02, 5.72, 1.04], [-0.36, 0.12, 6.49]]}, {"site": "Nb2", "mean": 5.08, "tensor": [[4.36, -0.42, -0.33], [-0.5, 5.7, 0.17], [-0.92, 0.85, 5.17]]}, {"site": "O1", "mean": -2.06, "tensor": [[-2.11, 0.63, -0.58], [0.79, -1.93, 0.46], [-0.62, 0.64, -2.15]]}, {"site": "O2", "mean": -2.05, "tensor": [[-1.79, -1.0, 0.67], [-1.0, -2.76, 0.5], [0.65, 0.49, -1.61]]}, {"site": "O3", "mean": -2.03, "tensor": [[-2.41, -1.13, 0.74], [-0.92, -2.15, 0.38], [0.86, 0.31, -1.55]]}, {"site": "O4", "mean": -2.16, "tensor": [[-2.15, -0.01, -0.44], [-0.1, -1.76, -0.73], [-0.57, -0.91, -2.57]]}, {"site": "O5", "mean": -2.27, "tensor": [[-2.38, 0.02, -0.46], [-0.03, -1.5, -0.73], [-0.6, -0.53, -2.92]]}, {"site": "O6", "mean": -2.03, "tensor": [[-1.3, 0.08, -0.3], [0.07, -2.35, 1.41], [-0.26, 1.18, -2.45]]}, {"site": "O7", "mean": -2.71, "tensor": [[-2.02, 1.69, 1.38], [1.61, -3.3, -1.93], [1.49, -2.0, -2.79]]}], "infrared_active_frequencies_cm-1": [73, 113, 136, 165, 182, 202, 218, 243, 259, 265, 291, 305, 314, 330, 352, 369, 390, 401, 414, 440, 452, 477, 516, 586, 658, 680, 709, 771, 817, 880], "permittivity_that_each_adds": [0.25, 0.06, 0.06, 0.9, 1.83, 0.28, 0.23, 0.57, 0.42, 0.39, 0.25, 0.1, 0.08, 0.31, 0.39, 0.45, 0.61, 0.08, 0.26, 0.09, 0.05, 0.41, 0.1, 0.42, 0.5, 0.03, 0.41, 0.16, 0.01, 0.07], "other_optical_frequencies_cm-1": [80, 102, 123, 141, 188, 190, 198, 222, 230, 247, 255, 263, 279, 309, 316, 324, 336, 366, 379, 381, 406, 433, 450, 459, 495, 512, 637, 650, 704, 748, 849, 868, 924], "highest_polar_longitudinal_frequency_cm-1": 942}, "ground_state": {"method": "r²SCAN", "program": "dft", "energy_above_hull_meV_per_atom": 45, "magnetic_order": "none"}, "notes_on_the_results": {"notes": ["Of the 9.75 that the ions add to the mean permittivity, 1.83 comes from the vibration at 182 cm⁻¹ (kinetic energy 49% O, 32% Nb and 19% Mg) and 0.90 from that at 165 cm⁻¹ (45% Nb, 41% O and 14% Mg). The lowest vibration that adds 0.1 or more is at 73 cm⁻¹ (59% Nb, 27% O and 14% Mg), and adds 0.25. The polar vibrations' mean frequency, weighted by what each adds and taken over inverse squares, is 219 cm⁻¹.", "The lowest optical vibration's kinetic energy is 59% Nb, 27% O and 14% Mg, and the highest one's 94% O.", "The structure's symmetry forbids piezoelectricity.", "The remaining notes are on the crystal's structure and ground state.", "The crystal's relaxation moved far from the starting structure."]}, "run_times": {"this_property": ["r²SCAN DFPT Γ-point phonons, permittivity and Born charges with their ground state (22 atoms, 40 k-points, further k-points of its own for the field's response): 65 s on 16 vCPUs (Intel Xeon)."]}}